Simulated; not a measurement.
{"step": "AlCl3F* → AlCl2F* + Cl*", "face": "Al₃Ti(110)", "about": "Part of a network of reactions for the thermal atomic layer deposition of Al3Ti on itself. The slab was cut from the crystal at rev-vdW-DF2's lattice (a = 3.833, c = 8.610 Å), and is 8.1 Å thick, with its lowest 57% of atoms held and Al outermost. In rev-vdW-DF2 it had the lowest surface energy of 23 endings of 9 low-index faces that aren't polar, each in its smallest cell, at chemical potentials midway between those of the film's equilibria with its two neighbouring solids. In rev-vdW-DF2's tests of this slab with Cl, CO and an adatom, a finer k-mesh than the energies' moved an energy of adsorption by up to 0.03 eV (1.9%), a wider cell (where the site was the same) by 0.007 eV (0.5%), and more held layers by 0.07 eV (4.5%), where the percentages are of those energies' mean size.", "method": "Plane-wave PAW DFT in our DFT code. rev-vdW-DF2 made the structures and vibrations, from starts that learned potentials proposed, and r²SCAN+rVV10, optB88-vdW and RPBE are single points on those structures. optB88-vdW is close kin to rev-vdW-DF2, so their agreement shows little, and RPBE has no dispersion, so it binds large fragments too weakly. A star marks what is adsorbed. Each fragment is alone in its cell on a clean face, where a film that grows is crowded and rough. Energies are electronic, with no zero-point energy unless they say so. The slab is Al66Ti18, with its lowest 48 atoms held, in a cell of 1.40 nm² by 25 Å, with a dipole correction. Its k-mesh is 2×2 shifted for structures and 3×3 shifted for energies, which are extrapolated from a Gaussian smearing of 0.2 eV. Each energy had a search for lower electronic states. rev-vdW-DF2's also tested for a magnet, and the other methods have spin only where it found one. Wavenumbers are with the slab held still, so by the reduced mass the stretch of a bond to one of its atoms is too low, by up to about half where that atom is much the lighter. Reactants and products are each at their lowest found, and apart, from runs that aren't among those timed here. Atoms count as bonded within 1.22 times the sum of their covalent radii plus 0.1 Å, and hollows of different stacking aren't told apart.", "search": "The learned potential PET-MAD began 18 scans and 40 guesses with the bonds half made, and refined the lowest, which it also tried at 24 other places. Another learned potential climbed from 32 copies of the lowest tops. DFT tried 2 of the lowest paths, and a lower one may exist. Moves between sites and conformers are taken to be faster than the step. One calculator jumped between all these structures, which is the likely cause of any warning on its trajectory's energy.", "known_errors": ["Against 15 barriers of small molecules on Ru, Rh, Ir and NiAl, derived from measurements (three are those of functionals that match molecular beams, one of them RPBE), the mean absolute error was 0.41 eV (46% of the mean size) in rev-vdW-DF2, 0.50 (55%) in r²SCAN+rVV10, 0.35 (39%) in optB88-vdW and 0.16 (18%) in RPBE. On average rev-vdW-DF2 put the 7 from the gas 0.56 eV (77%) too low, the 5 splittings on the surface 0.29 eV (31%) too low and the 3 recombinations 0.28 eV (22%) too high. In rev-vdW-DF2, 29 differences between them of over 0.2 eV (0.87 on average) were 58% off, and 86% had the right sign. So rev-vdW-DF2 missed our pass mark (0.2 eV and 25%, with differences under 50% off and 85% right in sign). RPBE met it. Trends between faces are barely tested. No measured case had a halogen, a precursor or a large ligand, or was on Mo or a silicide.", "In all 26 whole reactions that were checked against tabulated enthalpies (of metal halides, carbonyls and RuO₄), all four methods put the way from the gaseous precursor to the film too far uphill, by a mean 1.6 to 1.9 eV a molecule (47% to 57% of the mean size). Their spread doesn't show this error, and how it's shared among the steps is unknown.", "A random 162 steps were searched again on PET-MAD alone, about three times as hard and from another seed. In rev-vdW-DF2 its top was over 0.1 eV lower (about 14% of a typical barrier) in 24, and that much higher in 11. Only 10 of the lower ones were converged saddles that lead to the products, and those were at most 0.5 eV lower.", "As a test of the program alone, VASP made r²SCAN+rVV10 single points on the same structures for 1099 steps of smaller fragments without spin. Its barriers differed from our DFT code's by a mean 0.004 eV (0.6% of their mean size), and by at most 0.03."], "outcome": "The top is a saddle that was converged on DFT's forces, with a negative curvature along its mode. DFT relaxations from its two sides gave the structures before and after it. Those could stop at 0.05 eV/Å, so either may be a shelf and no true minimum.", "top_above_the_reactants_eV": {"rev-vdW-DF2": 0.0, "r²SCAN+rVV10": 0.0, "optB88-vdW": 0.0, "RPBE": -0.01, "range": "0.01 eV, of values near zero (0.00 eV without RPBE)"}, "reaction_energy_eV": {"rev-vdW-DF2": -0.26, "r²SCAN+rVV10": -0.27, "optB88-vdW": -0.27, "RPBE": -0.41, "range": "0.15 eV, 50% of their mean size (0.01 eV without RPBE)", "signs": "agree"}, "rates": {"about": "By transition-state theory, at kT/h over the highest in free energy of the top and the two sides, with no tunnelling, diffusion or count of equivalent paths. Where two fragments meet, a constant is per site, and is to be multiplied by both coverages. The adsorbate's atoms vibrate harmonically on a rigid slab, with imaginary modes and those under 50 cm⁻¹ raised to that, which understates the entropy of what is loosely bound.", "°C": [200, 300, 400], "forward": {"rev-vdW-DF2_zero_point_change_to_the_top_eV": 0.0, "rev-vdW-DF2_prefactor_over_the_top_at_300_°C_per_s": "1.9e+12", "log10_rate_constant_per_s": {"rev-vdW-DF2": [12.3, 12.3, 12.3], "r²SCAN+rVV10": [12.3, 12.3, 12.3], "optB88-vdW": [12.3, 12.3, 12.3], "RPBE": [12.4, 12.4, 12.4], "range": [0.1, 0.1, 0.1], "range_without_RPBE": [0.0, 0.0, 0.0]}}, "backward": {"rev-vdW-DF2_zero_point_change_to_the_top_eV": 0.0, "rev-vdW-DF2_prefactor_over_the_top_at_300_°C_per_s": "5.0e+11", "log10_rate_constant_per_s": {"rev-vdW-DF2": [9.0, 9.5, 9.8], "r²SCAN+rVV10": [8.7, 9.3, 9.6], "optB88-vdW": [8.9, 9.4, 9.7], "RPBE": [7.4, 8.2, 8.7], "range": [1.6, 1.3, 1.1], "range_without_RPBE": [0.3, 0.2, 0.2]}}}, "in_rev-vdW-DF2": {"apart": {"AlCl3F*": "Al to 4 Al and 1 Ti; Cl to 1 Al (×3); F to 1 Al", "AlCl2F*": "Al to 4 Al and 1 Ti; Cl to 1 Al; F to 1 Al", "Cl*": "Cl to 2 Al"}, "along_the_path": {"before": {"eV_against_the_top_on_the_structures_mesh": 0.0, "parting_Al1–Cl2_Å": 2.53, "bonded": "Al to 4 Al and 1 Ti; Cl to 1 Al (×3); F to 1 Al"}, "top": {"eV_against_the_top_on_the_structures_mesh": 0.0, "parting_Al1–Cl2_Å": 2.73, "bonded": "Al to 4 Al and 1 Ti; Cl to 1 Al (×3); F to 1 Al"}, "after": {"eV_against_the_top_on_the_structures_mesh": -0.23, "parting_Al1–Cl2_Å": 3.82, "bonded": "Al to 4 Al and 1 Ti; Cl to 2 Al; Cl to 1 Al (×2); F to 1 Al"}}, "at_the_top": {"bonds_to_the_slab_Å": {"Al1–Ti(s)": [2.75], "Al1–Al(s)": [2.81, 2.88, 2.9, 3.0], "Cl2–Al(s)": [2.27], "Cl3–Al(s)": [2.47], "Cl4–Al(s)": [2.44], "F5–Al(s)": [1.86]}, "own_bonds_Å": {"Al1–Cl2": 2.73, "Al1–Cl3": 2.31, "Al1–Cl4": 2.33, "Al1–F5": 1.9}, "bader_charge_e": -2.06, "bader_charges_e": {"Al1": 1.42, "Cl2": -0.83, "Cl3": -0.84, "Cl4": -0.84, "F5": -0.96}, "work_function_eV": {"clean": 4.3, "with_it": 4.8}, "d_band_centre_of_the_bonded_atoms_when_clean_eV": 1.23, "largest_move_of_a_slab_atom_Å": 0.12, "wavenumbers_cm-1": "35i 57 84 97 140 142 145 180 186 232 247 303 335 366 420", "structure_Å": "Al1 0.00 0.00 1.46; Cl2 1.78 1.87 2.33; Cl3 -1.43 1.52 2.46; Cl4 1.51 -1.48 2.45; F5 -1.26 -1.38 1.80; Ti(s) 0.11 0.09 -1.29; Al(s) -1.32 -2.05 0.08; Al(s) 1.50 2.22 0.11; Al(s) 1.50 -2.03 0.08; Al(s) -1.29 2.20 0.09"}}, "run_times": ["a search for a fragment's poses with the learned potential PET-MAD (89 atoms): 507 s on 16 vCPUs (AMD EPYC).", "a search for a step's saddles with the learned potential PET-MAD (89 atoms): 583 s on 16 vCPUs (AMD EPYC).", "rev-vdW-DF2 search for a saddle and its ends in our DFT code, with the learned potential PET-MAD choosing the steps (89 atoms): 249 s on 16 vCPUs (AMD EPYC).", "rev-vdW-DF2 relaxation of a slab in our DFT code (84 atoms): 22 s on 16 vCPUs (AMD EPYC).", "rev-vdW-DF2 single point on a slab in our DFT code, with a search for lower electronic states, 3 runs (84 to 89 atoms): 16 to 498 s each on 16 vCPUs (AMD EPYC, Intel Xeon).", "r²SCAN+rVV10 single point on a slab in our DFT code, with a search for lower electronic states, 2 runs (84 to 89 atoms): 87 to 315 s each on 16 vCPUs (AMD EPYC, Intel Xeon).", "optB88-vdW single point on a slab in our DFT code, with a search for lower electronic states, 2 runs (84 to 89 atoms): 23 to 35 s each on 16 vCPUs (AMD EPYC).", "RPBE single point on a slab in our DFT code, with a search for lower electronic states, 2 runs (84 to 89 atoms): 21 to 30 s each on 16 vCPUs (AMD EPYC).", "searches for saddles and their ends with a learned potential, and not DFT (89 atoms): 23 s on one shared H100.", "rev-vdW-DF2 force constants of an adsorbate by finite differences in our DFT code (89 atoms): 287 s on 16 vCPUs (AMD EPYC)."]}